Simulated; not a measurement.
{"formula": "KMnCrF6", "space_group": "P-31c", "property": "electric field gradients and quadrupole couplings", "method": {"name": "r²SCAN+U (U = 1.7 eV on Mn and 1 eV on Cr)", "program": "dft", "known_error": "In our tests on 74 crystals, none a known magnet or with a U, 83 quadrupole couplings lay typically 10% from the measured ones, but small ones can be far off, and in four salts with nearly degenerate d orbitals Fe's Mössbauer splittings were mostly 1.6 to 3 times too large."}, "notes": ["The gradients are for atoms at rest. Vzz is the tensor's principal value of largest size. A coupling is the size of eQVzz/h, for the isotope's tabulated quadrupole moment Q (Stone, IAEA, INDC(NDS)-0833, 2021).", "The gradients are those of the magnetic state, whose order, uneven filling of the orbitals or slight distortion can give a site a gradient or an asymmetry that the structure's symmetry forbids. Where it makes a site's atoms differ, the largest is given. An NQR line leaves out the hyperfine field of that order, which would split it.", "The remaining notes are on the crystal's structure and ground state.", "In our tests on five chlorides and bromides, the gap in r²SCAN with a U was up to 1.5 eV too narrow. We have tested no fluoride, whose gap may be several eV too narrow.", "r²SCAN+U can choose the wrong magnetic order, or give one to a crystal that really has none."], "caution": "The crystal's structure or ground state is in some doubt; see the notes after the results.", "values": {"sites": {"K": {"Vzz_1e21_V_per_m2": -1.27, "asymmetry": 0.0, "isotope": "39K", "quadrupole_coupling_size_MHz": 1.85, "highest_NQR_line_MHz": 0.926}, "Mn": {"Vzz_1e21_V_per_m2": 2.83, "asymmetry": 0.0, "Vzz_axis": "along c", "isotope": "55Mn", "quadrupole_coupling_size_MHz": 22.6, "highest_NQR_line_MHz": 6.77}, "Cr": {"Vzz_1e21_V_per_m2": 0.53, "asymmetry": 0.0, "isotope": "53Cr", "quadrupole_coupling_size_MHz": 1.92, "highest_NQR_line_MHz": 0.961}, "F": {"Vzz_1e21_V_per_m2": 6.98, "asymmetry": 0.69}}}, "structure": {"cell": {"a": 5.43, "c": 11.156}, "sites": [["K", "2b", 0, 0, 0], ["Mn", "2c", "1/3", "2/3", 0.25], ["Cr", "2d", "2/3", "1/3", 0.25], ["F", "12i", 0.0284, 0.3861, 0.6541]], "relaxed_in": "r²SCAN+U (U = 1.7 eV on Mn and 1 eV on Cr)", "starting_structure": "a calculated one from the Alexandria database"}, "ground_state": {"method": "r²SCAN+U", "program": "dft", "energy_above_hull_meV_per_atom": 10, "magnetic_order": "ferromagnetic", "kind_of_order_is_decided_in_this_method": false}, "notes_on_the_results": {"notes": ["By Löwdin's projections, Mn's d orbitals hold 5.19 electrons, and dxy + dx²−y² − (dxz + dyz)/2 − dz² is +0.02, with z along the axis of Vzz. These counts move charge from anions to cations, so they compare only between sites with like neighbours, and to about 0.03 electron. A positive imbalance makes Vzz more positive, but uneven p orbitals, which aren't counted, often outweigh it.", "The remaining notes are on the crystal's structure and ground state.", "The crystal lies 10 meV per atom above another structure of this formula, one from our own calculations in space group F-43m.", "The magnetic order is undecided, since the lowest states are too close to rank with confidence."]}, "run_times": {"this_property": ["r²SCAN+U single point with electric field gradients (18 atoms, 196 k-points, spin-polarised): 33 s on 16 vCPUs (Intel Xeon).", "r²SCAN+U single point (18 atoms, 196 k-points, spin-polarised): 58 s on 16 vCPUs (Intel Xeon).", "Together these used 24 vCPU-minutes."]}}